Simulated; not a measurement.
{"formula": "Ca2TiSiO6", "space_group": "Fm-3m", "property": "relaxed structure and formation energy", "method": {"name": "r²SCAN", "program": "dft", "known_error": "On oxides and halides in our tests, it missed measured formation enthalpies by 0.07 eV per atom and volumes by 1% on average. Its competing phases and elements may have used one too. Put on one zero, their energies agreed within 0.13 meV per atom in nine of ten, but about one magnetic run in fifty ended in another state."}, "notes": ["A learned potential took the relaxation's first steps, and DFT finished it. No distortion of lower symmetry was looked for, except any that an order of spins or orbitals brings, so the crystal may be unstable against one.", "The hull is built from a list of measured and predicted phases of these elements, in the same method. Most of those were relaxed by a learned potential and then loosely by DFT, which in a few left the potential's cell as it was.", "In our tests the cohesive energies of 22 transition metals missed by 0.4 eV per atom on average, and a compound carries its elements' errors in proportion.", "The measured crystal that matches it was made under high pressure, and may be only metastable at normal pressure.", "The formation energy is relative to fcc Ca, ω-Ti (lower in r²SCAN than its usual form), diamond Si and O₂ molecules.", "Our list of phases has no other structure of this formula, so none was compared.", "The gap in r²SCAN is typically 20 to 30% too narrow, by our tests."], "values": {"formation_energy_eV_per_atom": -3.28, "energy_above_hull_meV_per_atom": 82, "cohesive_energy_eV_per_atom": 6.34, "band_gap_eV": 2.88, "gap_is_direct": true, "least_direct_gap_eV": 2.88, "density_g_per_cm3": 4.11, "volume_Å3_per_atom": 10.18, "magnetic_order": "none", "dimensions_of_bonding": 3, "is_polar": false, "nearest_neighbours_Å": {"Si–O": 1.78, "Ti–O": 1.93, "Ca–O": 2.62}, "neighbours": {"Ca": "12 O at 2.62 Å [CaO₁₂ cuboctahedron]", "Ti": "6 O at 1.93 Å [TiO₆ octahedron]", "Si": "6 O at 1.78 Å [SiO₆ octahedron]", "O": "1 Si at 1.78 Å, 1 Ti at 1.93 Å (Si–O–Ti 180°) and 4 Ca at 2.62 Å"}, "shortest_distances_of_other_pairs_Å": {"Ca–Ti": 3.21, "Ca–Si": 3.21, "Ca–Ca": 3.71, "Ti–Si": 3.71}, "lowest_mixture_of_other_formulas": [{"formula": "CaSiO3", "space_group": "P-1", "share_of_atoms": 0.5, "formation_energy_eV_per_atom": -3.277, "structure_is_from": "the Materials Project"}, {"formula": "CaTiO3", "space_group": "Pnma", "share_of_atoms": 0.5, "formation_energy_eV_per_atom": -3.447, "structure_is_from": "the Materials Project"}], "energy_above_that_mixture_meV_per_atom": 82}, "measured": ["Measured at an unlisted temperature: a = 7.410 Å (Leinenweber and Parise, American Mineralogist 82, 475, 1997; COD 9001841). That crystal was made under high pressure. The relaxed volume is 0.1% larger. In the measured cell, the relaxed fractional coordinates put every atom within 0.02 Å of its measured place.", "The measured bulk modulus is 188 GPa, by ultrasonic interferometry, on a polycrystal (Sinelnikov et al., Physics and Chemistry of Minerals, 1998).", "The measured isotropic shear modulus is 109 GPa, by ultrasonic interferometry, on a polycrystal (Sinelnikov et al., Physics and Chemistry of Minerals, 1998).", "Measured: volume 10.17 Å³/atom (diffraction)."], "structure": {"cell": {"a": 7.413}, "sites": [["Ca", "8c", 0.25, 0.25, 0.25], ["Ti", "4a", 0, 0, 0], ["Si", "4b", 0.5, 0.5, 0.5], ["O", "24e", 0.2605, 0, 0]], "relaxed_in": "r²SCAN", "before_relaxation": {"source": "a measured one from the Crystallography Open Database", "space_group": "Fm-3m", "cell": {"a": 7.41}, "sites": [["Ca", "8c", 0.25, 0.25, 0.25], ["Ti", "4a", 0, 0, 0], ["Si", "4b", 0.5, 0.5, 0.5], ["O", "24e", 0.2628, 0, 0]]}}, "notes_on_the_results": {"notes": ["Through its 12 O, Ca shares faces with 6 Ca, 4 Ti and 4 Si, and corners with 12 Ca. Through its 6 O, Ti shares faces with 8 Ca, and corners with 6 Si. Through its 6 O, Si shares faces with 8 Ca, and corners with 6 Ti.", "The relaxed crystal is itself among the listed phases, one from the Materials Project, and the Materials Project or the COD lists a sample in its space group.", "No moments survive from a start with parallel spins.", "The band gap is direct, at Γ."]}, "run_times": {"relaxation_and_ground_state": ["r²SCAN single point, 2 runs (10 atoms): 6 s (5×5×5 k-mesh, spin-polarised) and 6 s (7×7×7 k-mesh) on 4 vCPUs (AMD EPYC).", "r²SCAN relaxation (10 atoms, 5×5×5 k-mesh, 6 steps): 5 s on 4 vCPUs (AMD EPYC).", "r²SCAN single point with band energies, 2 runs (10 atoms, 5×5×5 k-mesh): 3 s (bands at 2 k-points) and 6 s (bands at 29 k-points) on 4 vCPUs (AMD EPYC).", "Together these used 1.7 vCPU-minutes."]}}